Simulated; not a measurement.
{"formula": "Ba3TiS5", "space_group": "I4/mcm", "property": "point defect", "of": {"defect": "Ti vacancy"}, "method": {"name": "r²SCAN+rVV10 supercell at one k-point, searched from several starting structures in PBEsol, corrected for its size, and set against HSE06's band edges", "program": "VASP 6.6.1, with our DFT code for the band edges and the permittivity, and pydefect 0.10.1 for the correction", "known_error": "This sort of defect wasn't checked systematically, but donors' levels deeper than 0.1 eV were 0.4 eV from measured ones on average, and anion vacancies' 0.6 eV; formation energies were 0.5 eV off for Schottky and Frenkel pairs, nearly all in halides, and a like calculation of neutral oxygen vacancies was 0.8 eV off."}, "notes": ["Charges from +2 to −4 were calculated, in a supercell of 72 atoms whose images lie 11.9 Å apart. There, at one mean-value k-point, away from Γ, VASP relaxed 39 defect structures with PBEsol, and then, with r²SCAN+rVV10, the best at each charge that the defect held. A relaxation stops, often at its first step in the second functional, once it is predicted to gain under 4 meV more in the first or 8 meV in the second, and that gain is counted. One that runs out of steps may have up to 50 meV left. The size correction (after Kumagai and Oba) uses a static permittivity of 14 to 24 by axis.", "At a charge of −2 or above, the vacancy's holes can bond the anions around it in many ways. So further starting structures brought those anions together, or moved one towards the empty site. The most promising new structures, if any, were also relaxed in r²SCAN+rVV10, and count where it finds them clearly lower. A still lower one isn't ruled out.", "The remaining notes are on the crystal's structure and ground state.", "The gap in r²SCAN+rVV10 is typically 20 to 30% too narrow, by our tests."], "caution": "Some of these results are doubtful; see the notes after them.", "values": {"host_band_gap_eV": 2.21, "stable_charges": [2, 0, -2, -4], "further_charges_may_be_stable": true, "transition_levels": [{"charges": "+2/0", "above_valence_band_eV": 0.74, "below_conduction_band_eV": 1.47}, {"charges": "0/-2", "above_valence_band_eV": 1.24, "below_conduction_band_eV": 0.97}, {"charges": "-2/-4", "above_valence_band_eV": 1.66, "below_conduction_band_eV": 0.54}], "formation_energy_with_fermi_level_at_valence_band_top_eV": {"+2": 0.44, "+1": 1.33, "0": 1.92, "-1": 3.4, "-2": 4.39, "-4": 7.72}, "formation_energy_with_fermi_level_in_mid_gap_eV": 1.92, "growth_for_these_energies": {"favours_the_defect": "most", "chemical_potentials_from_elements_at_0_K_eV": {"Ti": -4.91}, "in_equilibrium_with": ["solid BaS from the Materials Project", "solid BaS₃ from the Materials Project"]}, "opposite_growth": {"chemical_potentials_from_elements_at_0_K_eV": {"Ti": -1.5}, "in_equilibrium_with": ["solid BaS from the Materials Project", "solid TiS from the Materials Project"], "adds_to_formation_energy_eV": 3.42}, "capture_of_a_carrier": {"charge_before": -1, "captures": "electron", "zero_phonon_line_eV": 1.22, "relaxation_energy_eV": 0.81, "mean_phonon_energy_meV": 24, "huang_rhys_factor": 33.8, "classical_barrier_to_nonradiative_capture_eV": 0.05, "emission_peak_if_radiative_eV": null, "emission_width_at_300_K_eV": null}}, "structure": {"cell": {"a": 8.421, "c": 13.869}, "sites": [["Ba", "4a", 0, 0, 0.25], ["Ba", "8h", 0.1612, 0.6612, 0], ["Ti", "4b", 0, 0.5, 0.25], ["S", "4c", 0, 0, 0], ["S", "16l", 0.1492, 0.6492, 0.3478]], "relaxed_in": "r²SCAN+rVV10", "starting_structure": "a measured one from the Crystallography Open Database"}, "ground_state": {"method": "r²SCAN+rVV10", "program": "our DFT code", "energy_above_hull_meV_per_atom": 0, "magnetic_order": "none"}, "notes_on_the_results": {"notes": ["Aligned by the mean electrostatic potential, HSE06's valence-band top lies 0.33 eV below r²SCAN+rVV10's, and its conduction-band bottom 0.26 eV above r²SCAN+rVV10's, whose gap is 1.61 eV with the supercell's settings. Unless it is said below, a deep level stays put while those edges move, so its depth changes by that edge's shift.", "The level (+2/0) takes more than one electron at once (negative U), and there the charge +1 lies 0.15 eV higher. The level (0/−2) takes more than one electron at once (negative U), and there the charge −1 lies 0.25 eV higher. The level (−2/−4) takes more than one electron at once, but there the charge −3 lies 0.09 eV higher with its hole self-trapped (and its self-interaction taken out), so near that a negative U isn't shown.", "At a charge of −4, its 4 nearest S (at first 2.24 Å away) move about 0.15 Å outwards. At a charge of −2, its 4 nearest S (at first 2.24 Å away) move by up to 0.2 Å outwards and 0.5 Å inwards, and two S have formed a bond of 2.11 Å. At a charge of 0, its 4 nearest S (at first 2.24 Å away) move about 0.4 Å inwards, and 4 atoms have between them formed 2 S–S bonds of 2.12 Å. At a charge of +2, one S atom nearby moves 2.0 Å, into the empty site, and then has 3 S at 2.04 Å.", "At a charge of −1 the defect can capture an electron from the conduction-band bottom, which frees 1.22 eV. The atoms then move, by 4.6 amu^½ Å in mass-weighted distance, and give 0.81 eV to phonons, so the emission peaks at 0.41 eV. Of that relaxation, 0.18 eV is the correction for the cell's size, mostly for the ions' polarisation beyond it. The motion and its forces are only those within the cell. By the forces that set off that motion, the phonons' mean energy is 24 meV, and so the Huang–Rhys factor is 34. That makes the band 0.33 eV wide at half its height in the cold, and 0.50 eV at 300 K. The two states' parabolas cross 0.05 eV up, which is the classical barrier to capture without light. Any error in HSE06's gap passes into these energies. This capture is at the level (−1/−2), 0.99 eV above the valence-band top and 1.22 eV below the conduction-band bottom. That isn't among the levels above, since the state at a charge of −1 misses being stable by 0.25 eV where it comes nearest. In that state, with one unpaired electron and 85% of the atoms' spin on two S, its 4 nearest S (at first 2.24 Å away) move by up to 0.5 Å inwards, and two S have formed a bond of 2.12 Å. Stiff modes rule the phonons' mean energy, so the Huang–Rhys factor is a lower bound. By these energies so much of what the capture frees goes to phonons that it would hardly give light, so its peak and width are only for information. In our tests in GaN, this method's emission peaks were 0.15 to 0.9 eV too low.", "With the Fermi level at the valence-band top, the formation energy is 6.14 eV at a charge of −3. By these runs that charge is never stable.", "With the Fermi level less than 0.28 eV below the conduction-band bottom its energy is below zero, so it would form until it had pushed the Fermi level back.", "The size correction reaches 1.9 eV, so the energy at a charge of −4 is less sure. At a charge of +2 it has in effect become S on Ti's site beside a vacancy of S. No barrier to that change was calculated, so a plain vacancy may persist, with other levels. Only the nearest neighbours are listed, so longer bonds may be left out."]}, "run_times": {"this_property": ["Our DFT code, r²SCAN single point, 2 runs (18 atoms): 11 s (3×3×3 k-mesh) and 15 s (75 k-points) on 4 vCPUs (AMD EPYC).", "Our DFT code, r²SCAN single point with band energies (18 atoms, 3×3×3 k-mesh, bands at 38 k-points): 11 s on 16 vCPUs (AMD EPYC).", "Our DFT code, r²SCAN single point with band energies, 2 runs (18 atoms): 17 s (75 k-points, bands at 4 k-points) and 19 s (3×3×3 k-mesh, bands at 17 k-points) on 4 vCPUs (AMD EPYC).", "Our DFT code, HSE06 single point with band energies (18 atoms, 3×3×3 k-mesh, bands at 3 k-points): 1.9 min on 16 vCPUs (AMD EPYC).", "Our DFT code, r²SCAN DFPT Γ-point phonons, permittivity and Born charges with their ground state (18 atoms, 32 k-points, further k-points of its own for the field's response): 56 s on 16 vCPUs (AMD EPYC).", "pydefect, finite-size charge corrections, 46 runs: 2 to 4 s each on 4 vCPUs, summing to 2.1 min.", "Its runs, timed or not, include those on the perfect crystal, and any on an element, but not those behind its hull of competing phases."]}}